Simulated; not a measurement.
{"defect": "a vacancy of Ge", "place": "8.0 Å into the Si₀.₅Ge₀.₅ from interface 1, relaxed Si₀.₅Ge₀.₅(001) under SiO₂", "stack": "SiO₂ on relaxed Si₀.₅Ge₀.₅(001)", "series": ["the vacancy at site 63 in a stack of SiO₂ on relaxed Si₀.₅Ge₀.₅(001), and in stacks of the same bonding, by the channel's share of Ge"], "model": "The clean cell has 212 atoms and is 11.1 × 11.1 Å in the plane. It repeats 18 Å of Si₀.₅Ge₀.₅ and 12 Å of amorphous SiO₂, with no vacuum. In the plane the Si₀.₅Ge₀.₅ has r²SCAN's lattice constant (a = 5.550 Å). The alloy is ordered, but its atoms that bond to the film's anions are all Si, and those that bear H are Ge. Its band edges are those of a 16-atom cell, which in r²SCAN lay within 0.06 eV (about 10% of the gap) of the mean of six random 64-atom ones. The film is one small, fully bonded network of about 2.2 g/cm³, which stands in for the glass. The channel's atoms with one, two and three bonds to O number 5, 2 and 1 at interface 1, and 4, 3 and 2 at interface 2. The cell is one of 48 networks that were annealed by switching bonds under a model of springs, with four H atoms on chosen sorts of site. The learned potential PET-MAD relaxed the lowest, and r²SCAN chose among eight for a low energy, a clean gap, a small field in the channel and a usual density. The cell was aged until 47 anneals and pushes with PET-MAD proposed nothing that r²SCAN put 0.01 eV lower. r²SCAN then relaxed its atoms and its period. A real interface has many local structures, and this is only one.", "method": "Plane-wave PAW DFT in our DFT code, with waves that fade out about a cutoff of 510 eV and end at 561, the one k-point (¼, ¼, ¼) and 0.01 eV of Gaussian smearing. The meta-GGA r²SCAN and the screened hybrid HSE06 each relaxed all the atoms, at a fixed lattice. The learned potential PET-MAD, which knows no charge, relaxed 66 starts near this site and proposed 21 forms. Rough neutral single points, and then the relaxed states' orbitals, suggested which charges could be stable with the Fermi level between about -0.2 and 1.2 eV on HSE06's scale below. No charge past ±4 was tried, nor past ±2 in a cell that differs from the clean one only by an O atom or an added H. r²SCAN relaxed the likeliest forms, and some that were built by rule, with the charge +4, +3, +2, +1, 0, −1, −2, −3 or −4. In each charge that it held, it also relaxed any new form among the lowest two that another learned potential found from those forms and 32 or more distortions. That search had two rounds, whose starts and forms are counted together, repeats included. The second had more and other distortions, and handed up to twice as many forms to r²SCAN. Forms in which two of the alloy's own unlike atoms had changed places were dropped, and the lowest were relaxed again with those changed back. HSE06 relaxed the lowest of them and further starts, with the charge +2, +1, 0, −1, −2, −3 or −4. Each charge's lowest state was then solved again, in every functional, with a free spin and a search for lower electronic states. A charge counts only if it stays at the defect. Its periodic images are removed by this study's own solution of Komsa and Pasquarello's model, with a Gaussian charge and a fitted dipole between layers of calculated permittivity, lined up at the far atoms. As a check, HSE06 relaxed each state again in a cell of twice the area, without that search. A layer's band edges are calculated apart, in the same functional on a k-mesh, and lined up by the potential at its inner atoms. They are the bulk material's, and lack a thin layer's confinement, though a monolayer's are those of the lone sheet. A crystal's have r²SCAN's shift from spin–orbit coupling, which nothing else has, and a glass's lie in the tails of its bands. No energy has vibrations or temperature.", "known_errors": "Against 10 measured levels of dangling bonds at Si and SiC under SiO₂, HSE06 was 0.58 eV off on average (28% of the gap). That failed our check, as it did no better between like cases than predicting no change. On Si its +1/0 levels were on average 0.31 eV too low (28%), and its 0/−1 levels 0.13 eV too high (12%). On SiC those of a C adatom over a second-layer C, which may not be the measured centre, were 2.01 eV too high (62%). Against 46 measured levels of main-group defects in bulk crystals, placed in the middle of such stacks' channels, HSE06 gave a value for 43, and was 0.13 eV off on average (7% of the gap). That missed our marks, but beat predicting no change between like cases. Against 24 measured levels of transition metals placed likewise, HSE06 was 0.18 eV off on average (13% of the gap). That passed our check. Against 9 measured levels in insulators, which are less surely assigned, HSE06 gave a value for 7, and was 0.54 eV off on average (8% of the insulator's calculated gap), mostly too low. That missed our marks, but beat predicting no change between like cases. Against 36 measured valence offsets at insulators, HSE06 was 0.73 eV off on average (36% of their size), mostly too low. That missed our marks, but beat predicting no change between like cases. HSE06's isotropic hyperfine couplings were a median of 22% from 9 measured ones. That missed our marks, but beat predicting no change between like cases. This stack's HSE06 barrier for electrons from Si₀.₅Ge₀.₅ into amorphous SiO₂, as a mean over its interfaces, is 0.82 eV (27%) under one laboratory's measurement. A 4×4 k-mesh moved r²SCAN's formation energies of seven defects by up to 0.03 eV (about 1%) in a stack on Si that is 12 Å wide, and a Si vacancy's by 0.18 eV (about 5%) in one of 11 Å. The search for forms had one round unless the method says two, and it can miss a lower one, above all in a glass. After one round, a harder search put some charge over 0.1 eV lower in r²SCAN in 18 of 70 random defects, by 0.55 eV on average (19% of those formation energies) and up to 1.3. After two, a third round did so in 8 of 50 others, by 0.47 eV on average (23% of those formation energies) and up to 1.0. A state with fewer than two unpaired electrons had our DFT code's light search for lower electronic states, and its standard one lowered none of 180 such states. In 139 defects, VASP's r²SCAN levels on the same structures differed by 0.02 eV on average (0.8% of the first layer's HSE06 gap).", "notes": ["At a level outside the gap of Si₀.₅Ge₀.₅, one of the two charges would in time give its carrier to those bands. It stays at the defect here, since this thin cell's gap is wider or its own atoms hold it."], "conventions": "Edges, levels and orbitals count from each functional's own valence edge of Si₀.₅Ge₀.₅, where that layer comes nearest to the defect. A formation energy has the Fermi level there, and exchanges atoms with Ge. A solid element has its r²SCAN structure, a dense k-mesh, and no spin unless it's Cr, Mn, Fe, Co or Ni. Atoms keep their numbers in the clean stack. The near atoms' places count from the defect's centre, with z across the layers. Each is at its periodic image nearest that, so a bond may cross the cell's edge. An IAO charge is an atom's charge in our DFT code's intrinsic atomic orbitals. A distortion includes any shift of whole layers against each other, which so small a cell can exaggerate.", "the_site_in_the_clean_stack_in_HSE06": {"atoms": [{"atom": "Ge63", "bonds_angstrom": ["Si 2.401", "Si 2.408", "Ge 2.435", "Ge 2.440"], "bond_angles_degrees": [108.6, 108.7, 108.7, 109.0, 110.6, 111.1], "iao_charge": -0.04}], "distances_between_its_neighbours_angstrom": [3.93, 3.94, 3.94, 3.96, 3.97, 3.98]}, "band_edges_eV": {"HSE06": {"Si₀.₅Ge₀.₅": {"valence": 0.0, "conduction": 0.93}, "amorphous SiO₂": {"valence": -4.29, "conduction": 3.18}}, "HISS": {"Si₀.₅Ge₀.₅": {"valence": 0.0, "conduction": 1.18}, "amorphous SiO₂": {"valence": -4.84, "conduction": 3.7}}, "TASK": {"Si₀.₅Ge₀.₅": {"valence": 0.0, "conduction": 0.9}, "amorphous SiO₂": {"valence": -4.04, "conduction": 4.46}}, "r²SCAN": {"Si₀.₅Ge₀.₅": {"valence": 0.0, "conduction": 0.6}, "amorphous SiO₂": {"valence": -3.67, "conduction": 2.7}}, "G₀W₀ from HSE06, in the bulk crystal, on HSE06's scale, with no like correction to the defect's levels": {"known_error": "G₀W₀'s edges aren't shown to be better than the hybrids'. It has no vertex terms or vibrations, its gap of Si is 1.41 eV, or 26% over the 1.12 measured at room temperature, and a start from r²SCAN made seven crystals' gaps 6 to 15% narrower.", "Si₀.₅Ge₀.₅": {"valence": -0.55, "conduction": 0.62}}}, "lowest held charges as the Fermi level rises through the gap of Si₀.₅Ge₀.₅": {"HSE06": ["0", "−1", "−2"], "HISS": ["+1", "0", "−1", "−2"], "TASK": ["0", "−1", "−2"], "r²SCAN": ["0", "−1", "−2"]}, "charge_transition_levels": [{"charges": "+1/0", "eV": {"HSE06": -0.19, "HISS": 0.08, "TASK": -0.3, "r²SCAN": -0.26}, "against Si₀.₅Ge₀.₅": {"under the valence edge": ["HSE06", "TASK", "r²SCAN"], "in the gap": ["HISS"]}, "in_HSE06": {"both_charges_can_be_the_lowest": true, "mass_weighted_distortion_angstrom_root_u": 7.7, "from the edges of Si₀.₅Ge₀.₅, eV": {"over_valence": -0.19, "under_conduction": 1.12}, "from the edges of amorphous SiO₂, eV": {"over_valence": 4.1, "under_conduction": 3.38}, "at the fixed atoms of charge +1": {"vertical_level_eV": 0.06, "relaxation_energy_eV": 0.25}, "eV in a cell of twice the area": -0.3}}, {"charges": "0/−1", "eV": {"HSE06": 0.29, "HISS": 0.42, "TASK": 0.19, "r²SCAN": 0.1}, "against Si₀.₅Ge₀.₅": {"in the gap": ["HSE06", "HISS", "TASK", "r²SCAN"]}, "in_HSE06": {"both_charges_can_be_the_lowest": true, "from the edges of Si₀.₅Ge₀.₅, eV": {"over_valence": 0.29, "under_conduction": 0.63}, "from the edges of amorphous SiO₂, eV": {"over_valence": 4.58, "under_conduction": 2.89}, "at the fixed atoms of charge 0": {"vertical_level_eV": 0.52, "relaxation_energy_eV": 0.23}, "at the fixed atoms of charge −1": {"vertical_level_eV": 0.1, "relaxation_energy_eV": 0.19}, "eV in a cell of twice the area": 0.39}}, {"charges": "−1/−2", "eV": {"HSE06": 0.71, "HISS": 1.05, "TASK": 0.7, "r²SCAN": 0.52}, "against Si₀.₅Ge₀.₅": {"in the gap": ["HSE06", "HISS", "TASK", "r²SCAN"]}, "in_HSE06": {"both_charges_can_be_the_lowest": true, "mass_weighted_distortion_angstrom_root_u": 3.2, "from the edges of Si₀.₅Ge₀.₅, eV": {"over_valence": 0.71, "under_conduction": 0.21}, "from the edges of amorphous SiO₂, eV": {"over_valence": 5.0, "under_conduction": 2.47}, "at the fixed atoms of charge −1": {"vertical_level_eV": 0.9, "relaxation_energy_eV": 0.19}, "at the fixed atoms of charge −2": {"vertical_level_eV": 0.54, "relaxation_energy_eV": 0.17}, "eV in a cell of twice the area": 0.74}}, {"charges": "−2/−3", "eV": {"HSE06": 1.09, "HISS": 1.36, "TASK": 1.07, "r²SCAN": 0.82}, "against Si₀.₅Ge₀.₅": {"over the conduction edge": ["HSE06", "HISS", "TASK", "r²SCAN"]}, "in_HSE06": {"both_charges_can_be_the_lowest": true, "note": "The two charges differ in their bonds, so the distortion and any relaxation energy include that rebonding, which may have a barrier.", "from the edges of Si₀.₅Ge₀.₅, eV": {"over_valence": 1.09, "under_conduction": -0.16}, "from the edges of amorphous SiO₂, eV": {"over_valence": 5.37, "under_conduction": 2.1}, "at the fixed atoms of charge −2": {"vertical_level_eV": 1.26, "relaxation_energy_eV": 0.18}, "at the fixed atoms of charge −3": {"vertical_level_eV": 0.93, "relaxation_energy_eV": 0.16}, "eV in a cell of twice the area": 1.04}}, {"charges": "−3/−4", "eV": {"HSE06": 1.3, "HISS": 1.65, "TASK": 1.35, "r²SCAN": 1.08}, "against Si₀.₅Ge₀.₅": {"over the conduction edge": ["HSE06", "HISS", "TASK", "r²SCAN"]}, "in_HSE06": {"both_charges_can_be_the_lowest": true, "from the edges of Si₀.₅Ge₀.₅, eV": {"over_valence": 1.3, "under_conduction": -0.38}, "from the edges of amorphous SiO₂, eV": {"over_valence": 5.59, "under_conduction": 1.88}, "at the fixed atoms of charge −3": {"vertical_level_eV": 1.47, "relaxation_energy_eV": 0.17}, "at the fixed atoms of charge −4": {"vertical_level_eV": 1.2, "relaxation_energy_eV": 0.11}, "eV in a cell of twice the area": 1.31}}], "U = E(q+1) + E(q−1) − 2E(q), in eV, by q": {"+1": {"r²SCAN": 0.36}, "0": {"HSE06": 0.48, "HISS": 0.33, "TASK": 0.49, "r²SCAN": 0.35}, "−1": {"HSE06": 0.42, "HISS": 0.64, "TASK": 0.5, "r²SCAN": 0.42}, "−2": {"HSE06": 0.37, "HISS": 0.31, "TASK": 0.37, "r²SCAN": 0.3}, "−3": {"HSE06": 0.22, "HISS": 0.29, "TASK": 0.28, "r²SCAN": 0.26}}, "charge_states": [{"charge": "+1", "formation_energy_eV": {"HSE06": 3.77, "HISS": 4.11, "r²SCAN": 3.7}, "in_HSE06": {"net_spin_moment_mu_B": 1, "atoms": [{"atom": "Si66", "bonds_angstrom": {"Si58": 2.337, "Si76": 2.352, "Ge77": 2.4}, "bond_angles_degrees": [106.6, 110.4, 110.6], "iao_charge": -0.02, "iao_charge_in_the_clean_stack": 0.04}, {"atom": "Si53", "bonds_angstrom": {"Si48": 2.341, "Si62": 2.353, "Ge45": 2.4}, "bond_angles_degrees": [112.7, 112.9, 114.0], "iao_charge": 0.1, "iao_charge_in_the_clean_stack": 0.04}, {"atom": "Ge52", "bonds_angstrom": {"Si60": 2.438, "Si44": 2.458, "Ge47": 2.475}, "bond_angles_degrees": [105.1, 105.4, 106.5], "iao_charge": -0.03, "iao_charge_in_the_clean_stack": -0.04}, {"atom": "Ge71", "bonds_angstrom": {"Si64": 2.413, "Si80": 2.455, "Ge79": 2.494}, "bond_angles_degrees": [103.6, 106.3, 106.7], "iao_charge": -0.07, "iao_charge_in_the_clean_stack": -0.04}], "distances_across_the_defect_angstrom": {"Ge52–Ge71": 3.42, "Si66–Ge52": 3.67, "Si66–Ge71": 3.79, "Si53–Ge71": 3.81, "Si53–Ge52": 3.91, "Si66–Si53": 4.11}, "largest_move_of_a_host_atom_angstrom": {"within 5 Å": 0.29, "beyond": 0.11}, "hirshfeld_spins": {"Si66": 0.41, "Ge71": 0.18}, "hyperfine_couplings_MHz": [{"atom": "Si66", "isotope": "Si-29", "isotropic": -299.2, "principal_values": [-398.7, -250.3, -248.7]}, {"atom": "Ge71", "isotope": "Ge-73", "isotropic": -95.6, "principal_values": [-112.0, -88.0, -86.7]}, {"atom": "Si64", "isotope": "Si-29", "isotropic": -42.9, "principal_values": [-51.8, -39.3, -37.7]}, {"atom": "Si58", "isotope": "Si-29", "isotropic": -20.9, "principal_values": [-27.1, -19.3, -16.3]}], "localised_orbitals": [{"eV": -0.62, "spin": "up", "filling": 1.0, "share_on_the_near_atoms": 0.56, "largest_shares": {"Si66": 0.23, "Ge71": 0.11, "Si64": 0.04, "Si58": 0.04}}, {"eV": 0.08, "spin": "up", "filling": 0.0, "share_on_the_near_atoms": 0.6, "largest_shares": {"Si53": 0.17, "Ge71": 0.13, "Ge52": 0.06, "Si66": 0.04}}, {"eV": 0.16, "spin": "down", "filling": 0.0, "share_on_the_near_atoms": 0.62, "largest_shares": {"Ge71": 0.22, "Si53": 0.13, "Ge79": 0.05, "Si64": 0.04}}, {"eV": 0.22, "spin": "down", "filling": 0.0, "share_on_the_near_atoms": 0.62, "largest_shares": {"Si53": 0.19, "Ge52": 0.12, "Si66": 0.06, "Ge71": 0.05}}], "included_correction_for_periodic_images_eV": 0.01, "near_atoms_angstrom": {"Ge52": [-1.23, 1.34, -1.17], "Ge71": [1.25, 1.35, 1.18], "Si66": [-1.47, -1.3, 1.36], "Si53": [1.54, -1.4, -1.43], "Si80": [2.65, -0.02, 2.66], "Si44": [-2.68, 0.0, -2.64], "Ge77": [0.02, -2.58, 2.74], "Ge45": [-0.01, -2.7, -2.72], "Si58": [-2.78, -2.7, 0.03], "Ge47": [0.06, 2.8, -2.71], "Ge79": [-0.06, 2.77, 2.76], "Si62": [2.81, -2.72, 0.06], "Si60": [-2.73, 2.8, 0.07], "Si64": [2.75, 2.82, 0.0], "Si48": [2.83, 0.04, -2.75], "Si76": [-2.82, -0.04, 2.82], "Si34": [-1.42, -1.33, -4.11]}}, "change of HSE06's formation energy in a cell of twice the area, eV": 0.1}, {"charge": "0", "formation_energy_eV": {"HSE06": 3.58, "HISS": 4.19, "r²SCAN": 3.44}, "in_HSE06": {"net_spin_moment_mu_B": 0, "atoms": [{"atom": "Si66", "bonds_angstrom": {"Si58": 2.354, "Si76": 2.373, "Ge77": 2.511}, "bond_angles_degrees": [98.7, 102.2, 107.6], "iao_charge": -0.01, "iao_charge_in_the_clean_stack": 0.04}, {"atom": "Si53", "bonds_angstrom": {"Si48": 2.355, "Si62": 2.375, "Ge45": 2.523}, "bond_angles_degrees": [102.6, 102.8, 110.0], "iao_charge": 0.04, "iao_charge_in_the_clean_stack": 0.04}, {"atom": "Ge52", "bonds_angstrom": {"Si44": 2.42, "Si60": 2.43, "Ge47": 2.612}, "bond_angles_degrees": [97.8, 99.9, 108.2], "iao_charge": -0.03, "iao_charge_in_the_clean_stack": -0.04}, {"atom": "Ge71", "bonds_angstrom": {"Si64": 2.412, "Si80": 2.419, "Ge79": 2.604}, "bond_angles_degrees": [98.7, 99.3, 108.0], "iao_charge": -0.1, "iao_charge_in_the_clean_stack": -0.04}], "distances_across_the_defect_angstrom": {"Si66–Ge52": 2.98, "Si53–Ge71": 3.09, "Ge52–Ge71": 3.52, "Si66–Ge71": 3.62, "Si53–Ge52": 3.66, "Si66–Si53": 3.72}, "largest_move_of_a_host_atom_angstrom": {"within 5 Å": 0.52, "beyond": 0.18}, "localised_orbitals": [{"eV": 0.51, "spin": "both", "filling": 0.0, "share_on_the_near_atoms": 0.6, "largest_shares": {"Si53": 0.19, "Ge71": 0.14, "Ge79": 0.07, "Ge45": 0.04}}, {"eV": 0.64, "spin": "both", "filling": 0.0, "share_on_the_near_atoms": 0.6, "largest_shares": {"Ge52": 0.18, "Si66": 0.15, "Ge47": 0.06, "Ge77": 0.05}}], "included_correction_for_periodic_images_eV": 0.0, "near_atoms_angstrom": {"Ge52": [-1.44, 1.07, -1.01], "Ge71": [1.42, 1.11, 1.03], "Si66": [-1.48, -1.04, 1.09], "Si53": [1.51, -1.09, -1.13], "Ge77": [-0.01, -2.43, 2.58], "Ge45": [0.04, -2.55, -2.57], "Ge47": [-0.02, 2.64, -2.55], "Ge79": [0.02, 2.64, 2.61], "Si80": [2.77, -0.02, 2.69], "Si58": [-2.79, -2.67, 0.01], "Si44": [-2.8, -0.02, -2.68], "Si62": [2.83, -2.68, 0.05], "Si48": [2.84, 0.04, -2.71], "Si60": [-2.78, 2.79, 0.06], "Si76": [-2.82, -0.03, 2.76], "Si64": [2.79, 2.81, 0.0], "Si34": [-1.43, -1.33, -4.06]}}, "change of HSE06's formation energy in a cell of twice the area, eV": -0.01, "higher_forms_without_the_electronic_search": {"HSE06": [{"eV_higher": 0.16, "net_spin_moment_mu_B": 2}], "r²SCAN": [{"eV_higher": 0.09, "net_spin_moment_mu_B": 2}]}}, {"charge": "−1", "formation_energy_eV": {"HSE06": 3.87, "HISS": 4.61, "r²SCAN": 3.54}, "in_HSE06": {"net_spin_moment_mu_B": 1, "atoms": [{"atom": "Si66", "bonds_angstrom": {"Si58": 2.355, "Si76": 2.381, "Ge77": 2.496}, "bond_angles_degrees": [98.8, 102.3, 108.1], "iao_charge": -0.01, "iao_charge_in_the_clean_stack": 0.04}, {"atom": "Si53", "bonds_angstrom": {"Si48": 2.34, "Si62": 2.355, "Ge45": 2.41}, "bond_angles_degrees": [109.9, 110.1, 110.7], "iao_charge": -0.04, "iao_charge_in_the_clean_stack": 0.04}, {"atom": "Ge52", "bonds_angstrom": {"Si60": 2.462, "Si44": 2.494, "Ge47": 2.646}, "bond_angles_degrees": [94.9, 95.3, 103.2], "iao_charge": 0.01, "iao_charge_in_the_clean_stack": -0.04}, {"atom": "Ge71", "bonds_angstrom": {"Si64": 2.413, "Si80": 2.457, "Ge79": 2.51}, "bond_angles_degrees": [99.5, 101.0, 101.6], "iao_charge": -0.21, "iao_charge_in_the_clean_stack": -0.04}], "distances_across_the_defect_angstrom": {"Si66–Ge52": 2.83, "Ge52–Ge71": 3.13, "Si66–Ge71": 3.54, "Si53–Ge71": 3.63, "Si53–Ge52": 3.66, "Si66–Si53": 3.87}, "largest_move_of_a_host_atom_angstrom": {"within 5 Å": 0.7, "beyond": 0.21}, "hirshfeld_spins": {"Si53": 0.43}, "hyperfine_couplings_MHz": [{"atom": "Si53", "isotope": "Si-29", "isotropic": -310.6, "principal_values": [-419.8, -256.2, -255.8]}, {"atom": "Ge71", "isotope": "Ge-73", "isotropic": -65.3, "principal_values": [-69.0, -64.3, -62.8]}, {"atom": "Ge37", "isotope": "Ge-73", "isotropic": -16.7, "principal_values": [-21.2, -14.6, -14.2]}, {"atom": "Si66", "isotope": "Si-29", "isotropic": 15.0, "principal_values": [13.8, 15.0, 16.0]}], "localised_orbitals": [{"eV": -0.08, "spin": "up", "filling": 1.0, "share_on_the_near_atoms": 0.51, "largest_shares": {"Ge71": 0.1, "Si66": 0.1, "Ge47": 0.05, "Ge52": 0.04}}, {"eV": -0.01, "spin": "down", "filling": 1.0, "share_on_the_near_atoms": 0.58, "largest_shares": {"Ge71": 0.17, "Si66": 0.1, "Ge47": 0.05, "Si64": 0.05}}, {"eV": 0.11, "spin": "up", "filling": 1.0, "share_on_the_near_atoms": 0.56, "largest_shares": {"Si53": 0.19, "Ge71": 0.12, "Ge79": 0.06, "Ge37": 0.03}}, {"eV": 0.9, "spin": "down", "filling": 0.0, "share_on_the_near_atoms": 0.57, "largest_shares": {"Si53": 0.14, "Si66": 0.08, "Ge71": 0.07, "Ge52": 0.06}}, {"eV": 0.97, "spin": "up", "filling": 0.0, "share_on_the_near_atoms": 0.58, "largest_shares": {"Ge52": 0.15, "Si66": 0.12, "Ge47": 0.06, "Si44": 0.04}}, {"eV": 1.07, "spin": "down", "filling": 0.0, "share_on_the_near_atoms": 0.61, "largest_shares": {"Si53": 0.19, "Ge52": 0.11, "Si66": 0.05, "Si60": 0.05}}], "included_correction_for_periodic_images_eV": 0.03, "near_atoms_angstrom": {"Ge52": [-1.26, 1.01, -0.85], "Ge71": [1.18, 1.29, 1.08], "Si66": [-1.48, -1.04, 1.09], "Si53": [1.48, -1.36, -1.38], "Ge77": [-0.01, -2.42, 2.57], "Ge47": [0.0, 2.62, -2.53], "Si80": [2.66, 0.07, 2.63], "Si44": [-2.7, -0.04, -2.6], "Ge45": [0.02, -2.73, -2.72], "Si60": [-2.71, 2.75, 0.1], "Si58": [-2.79, -2.68, 0.02], "Ge79": [0.02, 2.79, 2.73], "Si62": [2.82, -2.73, 0.0], "Si48": [2.83, -0.02, -2.73], "Si64": [2.75, 2.82, 0.06], "Si76": [-2.82, 0.0, 2.76], "Si34": [-1.43, -1.37, -4.07]}}, "change of HSE06's formation energy in a cell of twice the area, eV": 0.09}, {"charge": "−2", "formation_energy_eV": {"HSE06": 4.59, "HISS": 5.66, "r²SCAN": 4.06}, "in_HSE06": {"net_spin_moment_mu_B": 0, "atoms": [{"atom": "Si66", "bonds_angstrom": {"Si58": 2.363, "Si76": 2.373, "Ge77": 2.481, "Ge52": 2.729}, "bond_angles_degrees": [99.9, 101.8, 104.1, 104.5, 108.2, 136.3], "iao_charge": -0.02, "iao_charge_in_the_clean_stack": 0.04}, {"atom": "Si53", "bonds_angstrom": {"Si48": 2.349, "Si62": 2.393, "Ge45": 2.407}, "bond_angles_degrees": [102.3, 103.3, 106.3], "iao_charge": -0.21, "iao_charge_in_the_clean_stack": 0.04}, {"atom": "Ge52", "bonds_angstrom": {"Si60": 2.507, "Si44": 2.552, "Ge47": 2.693, "Si66": 2.729}, "bond_angles_degrees": [90.8, 91.9, 98.0, 98.5, 101.4, 162.7], "iao_charge": 0.06, "iao_charge_in_the_clean_stack": -0.04}, {"atom": "Ge71", "bonds_angstrom": {"Si64": 2.427, "Si80": 2.469, "Ge79": 2.486}, "bond_angles_degrees": [99.6, 100.6, 103.2], "iao_charge": -0.18, "iao_charge_in_the_clean_stack": -0.04}], "distances_across_the_defect_angstrom": {"Si66–Ge52": 2.73, "Ge52–Ge71": 2.94, "Si53–Ge52": 3.29, "Si66–Ge71": 3.52, "Si53–Ge71": 3.55, "Si66–Si53": 3.71}, "new_bonds_angstrom": {"Ge52–Si66": 2.73}, "largest_move_of_a_host_atom_angstrom": {"within 5 Å": 0.86, "beyond": 0.22}, "localised_orbitals": [{"eV": 0.21, "spin": "both", "filling": 1.0, "share_on_the_near_atoms": 0.56, "largest_shares": {"Ge71": 0.13, "Si66": 0.1, "Ge47": 0.08, "Si44": 0.04}}, {"eV": 0.54, "spin": "both", "filling": 1.0, "share_on_the_near_atoms": 0.6, "largest_shares": {"Si53": 0.24, "Ge71": 0.07, "Ge79": 0.04, "Ge37": 0.04}}, {"eV": 1.27, "spin": "both", "filling": 0.0, "share_on_the_near_atoms": 0.56, "largest_shares": {"Ge52": 0.14, "Si66": 0.08, "Ge47": 0.06, "Si44": 0.05}}], "included_correction_for_periodic_images_eV": 0.12, "near_atoms_angstrom": {"Ge52": [-1.12, 0.92, -0.75], "Ge71": [1.11, 1.35, 1.12], "Si66": [-1.48, -1.03, 1.12], "Si53": [1.31, -1.22, -1.32], "Ge77": [-0.02, -2.42, 2.57], "Ge47": [0.0, 2.6, -2.53], "Si44": [-2.63, -0.04, -2.56], "Si80": [2.61, 0.07, 2.6], "Si60": [-2.66, 2.71, 0.1], "Si62": [2.76, -2.67, -0.09], "Si58": [-2.78, -2.67, 0.02], "Ge45": [0.08, -2.74, -2.73], "Si48": [2.81, -0.09, -2.72], "Si64": [2.73, 2.81, 0.05], "Ge79": [0.0, 2.84, 2.77], "Si76": [-2.84, -0.01, 2.78], "Si34": [-1.41, -1.4, -4.06]}}, "change of HSE06's formation energy in a cell of twice the area, eV": 0.12}, {"charge": "−3", "formation_energy_eV": {"HSE06": 5.67, "HISS": 7.03, "r²SCAN": 4.87}, "in_HSE06": {"net_spin_moment_mu_B": 1, "atoms": [{"atom": "Si66", "bonds_angstrom": {"Si76": 2.376, "Si58": 2.397, "Ge77": 2.441}, "bond_angles_degrees": [99.0, 99.9, 100.2], "iao_charge": -0.15, "iao_charge_in_the_clean_stack": 0.04}, {"atom": "Si53", "bonds_angstrom": {"Si48": 2.357, "Si62": 2.399, "Ge45": 2.432}, "bond_angles_degrees": [104.4, 105.1, 105.8], "iao_charge": -0.08, "iao_charge_in_the_clean_stack": 0.04}, {"atom": "Ge52", "bonds_angstrom": {"Si44": 2.441, "Si60": 2.476, "Ge47": 2.513}, "bond_angles_degrees": [97.8, 101.4, 101.5], "iao_charge": -0.11, "iao_charge_in_the_clean_stack": -0.04}, {"atom": "Ge71", "bonds_angstrom": {"Si80": 2.465, "Si64": 2.504, "Ge79": 2.541}, "bond_angles_degrees": [94.4, 97.0, 97.8], "iao_charge": -0.19, "iao_charge_in_the_clean_stack": -0.04}], "distances_across_the_defect_angstrom": {"Si66–Ge71": 3.12, "Si66–Ge52": 3.17, "Ge52–Ge71": 3.19, "Si53–Ge71": 3.26, "Si53–Ge52": 3.43, "Si66–Si53": 3.55}, "largest_move_of_a_host_atom_angstrom": {"within 5 Å": 0.57, "beyond": 0.09}, "hirshfeld_spins": {"Si53": 0.23, "Ge52": 0.18, "Si60": 0.07, "Si62": 0.05}, "hyperfine_couplings_MHz": [{"atom": "Si53", "isotope": "Si-29", "isotropic": -299.6, "principal_values": [-353.6, -273.9, -271.5]}, {"atom": "Ge52", "isotope": "Ge-73", "isotropic": -185.5, "principal_values": [-201.3, -178.2, -176.9]}, {"atom": "Si60", "isotope": "Si-29", "isotropic": -30.0, "principal_values": [-48.8, -21.2, -20.2]}, {"atom": "Si66", "isotope": "Si-29", "isotropic": -42.6, "principal_values": [-46.4, -41.6, -39.6]}], "localised_orbitals": [{"eV": 0.66, "spin": "down", "filling": 1.0, "share_on_the_near_atoms": 0.61, "largest_shares": {"Ge71": 0.15, "Si66": 0.14, "Si64": 0.07, "Si58": 0.05}}, {"eV": 0.71, "spin": "up", "filling": 1.0, "share_on_the_near_atoms": 0.57, "largest_shares": {"Si53": 0.13, "Ge71": 0.09, "Si66": 0.06, "Ge79": 0.06}}, {"eV": 0.89, "spin": "down", "filling": 1.0, "share_on_the_near_atoms": 0.58, "largest_shares": {"Si53": 0.1, "Si66": 0.09, "Ge52": 0.08, "Ge71": 0.06}}, {"eV": 0.91, "spin": "up", "filling": 1.0, "share_on_the_near_atoms": 0.61, "largest_shares": {"Ge52": 0.16, "Si53": 0.1, "Si66": 0.08, "Si60": 0.04}}, {"eV": 1.49, "spin": "down", "filling": 0.0, "share_on_the_near_atoms": 0.61, "largest_shares": {"Si53": 0.17, "Ge52": 0.15, "Si60": 0.06, "Si62": 0.04}}], "included_correction_for_periodic_images_eV": 0.28, "near_atoms_angstrom": {"Ge71": [1.09, 1.06, 1.09], "Si66": [-1.24, -1.02, 1.19], "Ge52": [-1.19, 1.13, -1.14], "Si53": [1.34, -1.18, -1.26], "Ge77": [-0.02, -2.52, 2.68], "Si58": [-2.69, -2.59, 0.09], "Ge45": [0.03, -2.65, -2.68], "Si80": [2.69, 0.04, 2.67], "Si64": [2.66, 2.73, 0.1], "Si62": [2.76, -2.66, -0.01], "Ge47": [-0.03, 2.76, -2.67], "Ge79": [0.03, 2.72, 2.7], "Si44": [-2.74, 0.05, -2.68], "Si60": [-2.68, 2.75, 0.0], "Si48": [2.79, -0.01, -2.71], "Si76": [-2.75, -0.08, 2.76], "Si34": [-1.45, -1.34, -4.08]}}, "change of HSE06's formation energy in a cell of twice the area, eV": 0.07}, {"charge": "−4", "formation_energy_eV": {"HSE06": 6.98, "HISS": 8.67, "r²SCAN": 5.96}, "in_HSE06": {"net_spin_moment_mu_B": 0, "atoms": [{"atom": "Si66", "bonds_angstrom": {"Si76": 2.391, "Si58": 2.401, "Ge77": 2.432}, "bond_angles_degrees": [98.7, 99.1, 100.3], "iao_charge": -0.12, "iao_charge_in_the_clean_stack": 0.04}, {"atom": "Si53", "bonds_angstrom": {"Si62": 2.37, "Si48": 2.375, "Ge45": 2.451}, "bond_angles_degrees": [101.1, 102.7, 103.4], "iao_charge": -0.15, "iao_charge_in_the_clean_stack": 0.04}, {"atom": "Ge52", "bonds_angstrom": {"Si60": 2.436, "Si44": 2.46, "Ge47": 2.51}, "bond_angles_degrees": [98.1, 98.7, 100.2], "iao_charge": -0.18, "iao_charge_in_the_clean_stack": -0.04}, {"atom": "Ge71", "bonds_angstrom": {"Si80": 2.511, "Si64": 2.547, "Ge79": 2.593}, "bond_angles_degrees": [90.7, 93.5, 94.4], "iao_charge": -0.13, "iao_charge_in_the_clean_stack": -0.04}], "distances_across_the_defect_angstrom": {"Si66–Ge71": 2.98, "Ge52–Ge71": 3.0, "Si53–Ge71": 3.02, "Si66–Ge52": 3.16, "Si66–Si53": 3.42, "Si53–Ge52": 3.46}, "largest_move_of_a_host_atom_angstrom": {"within 5 Å": 0.74, "beyond": 0.11}, "localised_orbitals": [{"eV": 0.88, "spin": "both", "filling": 1.0, "share_on_the_near_atoms": 0.58, "largest_shares": {"Si66": 0.17, "Ge71": 0.1, "Si64": 0.08, "Si58": 0.05}}, {"eV": 1.1, "spin": "both", "filling": 1.0, "share_on_the_near_atoms": 0.57, "largest_shares": {"Ge52": 0.09, "Si53": 0.08, "Ge71": 0.08, "Si66": 0.06}}, {"eV": 1.22, "spin": "both", "filling": 1.0, "share_on_the_near_atoms": 0.61, "largest_shares": {"Si53": 0.15, "Ge52": 0.13, "Si60": 0.05, "Si62": 0.04}}], "included_correction_for_periodic_images_eV": 0.49, "near_atoms_angstrom": {"Ge71": [1.0, 0.97, 0.98], "Si66": [-1.19, -1.04, 1.17], "Ge52": [-1.19, 1.2, -1.06], "Si53": [1.34, -1.17, -1.13], "Ge77": [-0.02, -2.55, 2.68], "Ge45": [0.06, -2.62, -2.63], "Si58": [-2.67, -2.58, 0.09], "Si80": [2.65, 0.03, 2.62], "Si64": [2.64, 2.71, 0.09], "Ge79": [0.03, 2.7, 2.66], "Si44": [-2.71, 0.1, -2.64], "Si48": [2.76, -0.05, -2.66], "Ge47": [-0.06, 2.78, -2.66], "Si76": [-2.73, -0.08, 2.72], "Si62": [2.79, -2.69, -0.04], "Si60": [-2.72, 2.8, -0.03], "Si34": [-1.44, -1.32, -4.03]}}, "change of HSE06's formation energy in a cell of twice the area, eV": 0.08}], "HSE06's levels beyond that range, without the electronic search, eV": {"+2/+1": -0.46}, "charges_tried_and_not_held": {"r²SCAN": {"+4": "a hole lay in the stack's own filled states, wholly or in part", "+3": "a hole lay in the stack's own filled states, wholly or in part"}}, "agreement_of_the_functionals": {"formation_energies_of_one_sign": "6 of 6"}, "run_times": ["r²SCAN relaxation in our DFT code (212 atoms): 49 s on 16 vCPUs (AMD EPYC).", "search of the defect's forms with the learned potential PET-MAD, 2 runs (211 atoms): 198 to 245 s each on 16 vCPUs (AMD EPYC).", "r²SCAN single point with a search for lower states in our DFT code (212 atoms): 142 s on 16 vCPUs (AMD EPYC).", "r²SCAN rough single points on the proposed forms in our DFT code, 5 runs (211 atoms): 69 to 128 s each on 16 vCPUs (AMD EPYC 9755, Intel Xeon 6975P-C).", "r²SCAN relaxation in our DFT code, 71 runs (211 atoms): 10 to 37 s each on one H100.", "relaxations with a learned potential, and not DFT, 14 runs (211 atoms): 4 to 11 s each on one shared H100.", "r²SCAN single point with a search for lower states in our DFT code, 12 runs (211 atoms): 12 to 34 s each on one H100.", "HSE06 relaxation in our DFT code (212 atoms): 384 s on 16 vCPUs (AMD EPYC).", "HSE06 single point with a search for lower states in our DFT code, 21 runs (211 to 212 atoms): 33 to 173 s each on one H100.", "HSE06 relaxation in our DFT code, 28 runs (211 to 423 atoms): 15 to 153 s each on one H100.", "HISS single point with a search for lower states in our DFT code, 6 runs (211 atoms): 48 to 66 s each on one H100.", "HISS single point with a search for lower states in our DFT code (212 atoms): 56 s on one H200.", "TASK single point with a search for lower states in our DFT code, 6 runs (211 atoms): 13 to 20 s each on one H100.", "TASK single point with a search for lower states in our DFT code (212 atoms): 108 s on 16 vCPUs (AMD EPYC).", "HSE06 relaxation in our DFT code (424 atoms): 531 s on 60 vCPUs (AMD EPYC)."]}